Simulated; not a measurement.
{"formula": "LaPd6Al4", "space_group": "P-6m2", "property": "Bader charges", "method": {"name": "r²SCAN, with Bader's analysis of the density", "program": "our DFT code", "known_error": "In our tests on over 100 crystals, our DFT code's and VASP's mean charges of an element differed by 0.01 e in the median, and by about 0.3 e at most, in perchlorates, where our DFT code's match a calculation with all the electrons."}, "notes": ["Sites are numbered by element in the order of the structure's list, and are given only where an element's atoms differ by 0.05 e or more.", "A Bader charge is not an oxidation state: in a salt it's usually smaller, and in an alloy it also counts how the atoms share the space.", "Our own script averages the atoms' charges, and gives any maximum of the density on a bond between two like atoms of a non-metal or metalloid to those atoms.", "Electrons between the atoms, as in an electride, count as an atom's unless the density has a maximum there."], "structure": {"cell": {"a": 7.295, "c": 3.952}, "sites": [["La", "1a", 0, 0, 0], ["Pd", "3j", 0.5324, 0.4676, 0], ["Pd", "3k", 0.2006, 0.7994, 0.5], ["Al", "1c", "1/3", "2/3", 0], ["Al", "3k", 0.7958, 0.2042, 0.5]], "relaxed_in": "r²SCAN", "starting_structure": "a calculated one from the Alexandria database"}, "values": {"mean_charges_e": {"La": 1.55, "Pd": -1.34, "Al": 1.62}, "charges_of_unlike_sites_e": {"Pd1": -1.4, "Pd2": -1.29, "Al1": 1.89, "Al2": 1.54}, "mean_basin_volumes_Å3": {"La": 21.1, "Pd": 21.7, "Al": 7.7}}, "ground_state": {"method": "r²SCAN", "program": "our DFT code", "energy_above_hull_meV_per_atom": 28, "magnetic_order": "none"}, "run_times": {"this_property": ["Our DFT code, r²SCAN single point with Bader charges (11 atoms, 637 k-points): 52 s on 4 vCPUs (AMD EPYC)."]}}